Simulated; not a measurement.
{"formula": "KSb", "space_group": "P2_1/c", "property": "point defect", "of": {"defect": "As on Sb's site", "site": ["Sb", "4e", 0.3207, 0.5995, 0.2869]}, "method": {"name": "HSE06 supercell at one k-point, with the atoms held where r²SCAN+rVV10 left them after a search in PBEsol, and corrected for its size", "program": "VASP 6.6.1, with our DFT code for the band gap and the permittivities, and pydefect 0.10.1 for the correction"}, "notes": ["Charges from +2 to −2 were calculated, in a supercell of 48 atoms whose images lie 10.0 Å apart. There, at one mean-value k-point, away from Γ, VASP relaxed 19 defect structures with PBEsol, and then, with r²SCAN+rVV10, the best at each charge that the defect held. A relaxation stops, often at its first step in the second functional, once it is predicted to gain under 4 meV more in the first or 8 meV in the second, and that gain is counted. One that runs out of steps may have up to 50 meV left. The size correction (after Kumagai and Oba) uses a static permittivity of 8.4 to 12.5 by axis. Of two sites it is on the one that is lowest at a charge of 0, by 0.08 eV in PBEsol. Its other charges were started only there, and on another site its levels may differ.", "An electron that might trap itself beside it wasn't sought. Only the nearest neighbours are listed, so longer bonds may be left out.", "The remaining notes are on the crystal's structure and ground state.", "Without spin–orbit coupling, a narrow gap in r²SCAN+rVV10 of a compound of Sb, Te, Hg or Tl can be too wide as well as too narrow."], "caution": "The crystal's structure or ground state is in some doubt; see the notes after the results.", "values": {"host_band_gap_eV": 1.23, "stable_charges": [0], "transition_levels": []}, "structure": {"cell": {"a": 7.149, "b": 6.932, "c": 13.352, "beta": 115.02}, "sites": [["K", "4e", 0.2205, 0.0992, 0.3313], ["K", "4e", 0.2403, 0.6675, 0.5325], ["Sb", "4e", 0.3175, 0.1677, 0.6217], ["Sb", "4e", 0.3207, 0.5995, 0.2869]], "relaxed_in": "r²SCAN+rVV10", "starting_structure": "a measured one from the Crystallography Open Database"}, "ground_state": {"method": "r²SCAN+rVV10", "program": "our DFT code", "energy_above_hull_meV_per_atom": 0, "magnetic_order": "none"}, "notes_on_the_results": {"notes": ["VASP then ran HSE06 on one of the defect's structures and on the perfect cell, with the atoms held. Those are the states that were stable in r²SCAN or might become so, and the hybrid hasn't tested any other charge. The valence-band top is the perfect cell's highest level, moved by r²SCAN's step from its k-point to the true top, and the gap of 1.2 eV is HSE06's by our DFT code. These values leave out spin–orbit coupling, which narrows the ground state's gap by 0.03 eV.", "The defect is neutral at every Fermi level, with no level found in the gap. No positive state was found to be stable in the gap. No negative state was found to be stable in the gap.", "Counting from the valence-band top, the study from r²SCAN+rVV10's energies, in the same gap, has no level in the gap.", "At a charge of 0, it has 2 Sb at 2.68 to 2.71 Å, where Sb had 2 Sb at 2.86 Å.", "The remaining notes are on the crystal's structure and ground state.", "Learned potentials relaxed some other structures of this formula and put them higher, and DFT didn't calculate them, so one may still be lower."], "on_the_method": {"known_error": "This sort of defect wasn't checked systematically, but donors' levels deeper than 0.1 eV were 0.3 eV from measured ones on average, and anion vacancies' 0.5 eV."}}, "run_times": {"this_property": ["Our DFT code, r²SCAN single point (16 atoms, 18 k-points): 23 s on 4 vCPUs (Intel Xeon).", "Our DFT code, r²SCAN single point (16 atoms, 72 k-points): 11 s on 16 vCPUs (AMD EPYC).", "Our DFT code, r²SCAN single point with band energies, 3 runs (16 atoms, 48 k-points): from 7 s (bands at 33 k-points) to 18 s (bands at 91 k-points) on 16 vCPUs (AMD EPYC), summing to 34 s.", "Our DFT code, HSE06 single point with band energies (16 atoms, 24 k-points, bands at 4 k-points): 3.6 min on 32 vCPUs (AMD EPYC).", "Our DFT code, r²SCAN single point with band energies (16 atoms, 36 k-points, bands at 4 k-points): 18 s on 4 vCPUs (AMD EPYC).", "Our DFT code, r²SCAN DFPT Γ-point phonons, permittivity and Born charges with their ground state (16 atoms, 48 k-points, further k-points of its own for the field's response): 3.0 min on 16 vCPUs (AMD EPYC).", "pydefect, finite-size charge corrections, 16 runs: 2 to 3 s each on 4 vCPUs (AMD EPYC), summing to 37 s.", "Its runs, timed or not, include those on the perfect crystal, and the semilocal search for the defect's structures."]}}